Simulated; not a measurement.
{"formula": "YMg6Zn6", "space_group": "Immm", "property": "orbital make-up of the electronic states", "method": {"name": "r²SCAN, with Löwdin's projections of the states", "program": "our DFT code", "known_error": "In our tests on 61 crystals, our DFT code and VASP agreed within 0.05 eV on a centre and 1 point on a share nine times in ten, but another choice of orbitals often changes a share by 10 to 60% of itself, and typically moves a centre by 0.1 eV, or by 0.3 for an early metal's d and 0.7 for a metal's p."}, "notes": ["Our DFT code projects the states on free atoms' orbitals, made orthogonal by Löwdin's method, and our own script averages over energy, so counts and shares are approximate.", "A shell's centre is the mean energy of the middle 80% of its filled states, over all its element's atoms, and its marks are the means around their 10% and 90% points. Its count includes its share of the bonds, so a formally empty shell has one too.", "In our tests against measurement (in arXiv:1505.05245 and arXiv:2007.11150), r²SCAN put the d states of Zn and Cd 1.6 to 3.2 eV too high.", "Energies are from the Fermi level, and states are counted down to −17 eV. A shell may have gaps between its marks, so its centre is a mean and needn't be a level. Weight in a distant band can pull a mark far out, and the centre too.", "Densities of states are of both spins, and are converged to about 5%, except beside narrow peaks and in dips. Those at the Fermi level are averaged over about 0.1 eV, so beside a steep edge they take in its tail.", "The d shell of Y is wide enough to take in part of the neighbours' states, so its weight in the filled states and at the Fermi level can be too high."], "caution": "Some of these results are doubtful; see the notes after them.", "values": {"filled_shells": {"Y 4d": {"electrons_per_atom": 3.1, "centre_eV": -1.61, "lower_mark_eV": -5.0, "upper_mark_eV": -0.3}, "Zn 3d": {"electrons_per_atom": 10.0, "centre_eV": -7.7, "lower_mark_eV": -8.1, "upper_mark_eV": -7.4}}, "states_at_the_fermi_level_per_eV_per_atom": 0.24, "mean_states_per_eV_per_atom_in_ranges_from_the_fermi_level": {"−1.5 to 0 eV": 0.37, "−0.3 to 0 eV": 0.25, "0 to 0.3 eV": 0.27, "0 to 1.5 eV": 0.33}, "shares_at_the_fermi_level_percent": {"Y 4d": 23, "Zn 3d": 1, "the rest": 76}, "states_at_the_fermi_level_per_eV_per_atom_of_its_element": {"Y 4d": 0.72, "Zn 3d": 0.005}}, "structure": {"cell": {"a": 5.326, "b": 9.359, "c": 9.505}, "sites": [["Y", "2a", 0, 0, 0], ["Mg", "4g", 0, 0.3479, 0], ["Mg", "4h", 0, 0.3037, 0.5], ["Mg", "4i", 0, 0, 0.3456], ["Zn", "4j", 0.5, 0, 0.2214], ["Zn", "8k", 0.25, 0.25, 0.25]], "relaxed_in": "r²SCAN", "starting_structure": "a calculated one from the Alexandria database"}, "ground_state": {"method": "r²SCAN", "program": "our DFT code", "energy_above_hull_meV_per_atom": 8, "magnetic_order": "none"}, "notes_on_the_results": {"notes": ["Within 1.5 eV of the Fermi level the density of states, per eV and atom and averaged over about 0.1 eV, is highest (0.59) at the upper end of that range. Within 1.5 eV of the Fermi level it is lowest (0.24) at the Fermi level.", "The rest of the states lies in shells that aren't named, such as most elements' outer s, or in no orbital, as between the atoms. At the Fermi level it is so large that the named shells are a poor description. Most metals' empty p shells aren't projected on, so their neighbours' counts and shares take in part of that weight."]}, "run_times": {"this_property": ["Our DFT code, r²SCAN single point with density of states (13 atoms, 8×8×8 k-mesh, 14×14×14 k-mesh for the density of states): 44 s on 16 vCPUs (AMD EPYC)."]}}